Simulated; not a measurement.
{"formula": "NbSbO4", "space_group": "Pna2_1", "property": "point defect", "of": {"defect": "N on O's site", "site": ["O", "4a", 0.1474, 0.8343, 0.8359]}, "method": {"name": "HSE06 supercell at one k-point, with the atoms held where r²SCAN left them after a search in PBEsol, and corrected for its size", "program": "VASP 6.6.1, with our DFT code for the band gap and the permittivities, and pydefect 0.10.1 for the correction"}, "notes": ["Only the nearest neighbours are listed, so longer bonds may be left out.", "In such a compound of Nb, HSE06's gap may be too wide as well as too narrow, and the levels' depths err with it.", "The remaining notes are on the crystal's structure and ground state.", "The gap in r²SCAN is typically 20 to 30% too narrow, by our tests."], "caution": "Some of these results are doubtful; see the notes after them.", "structure": {"cell": {"a": 5.567, "b": 4.93, "c": 11.915}, "sites": [["Nb", "4a", 0.1066, 0.014, 0], ["Sb", "4a", 0.0405, 0.4521, 0.253], ["O", "4a", 0.0768, 0.7025, 0.4361], ["O", "4a", 0.138, 0.2188, 0.5373], ["O", "4a", 0.1474, 0.8343, 0.8359], ["O", "4a", 0.1729, 0.1667, 0.1462]], "relaxed_in": "r²SCAN", "starting_structure": "a measured one from the Crystallography Open Database"}, "values": {"host_band_gap_eV": 3.73, "stable_charges": null, "transition_levels": [{"charges": "+1/0", "above_valence_band_eV": null, "below_conduction_band_eV": null}, {"charges": "0/-1", "above_valence_band_eV": 0.78, "below_conduction_band_eV": 2.95}]}, "ground_state": {"method": "r²SCAN", "program": "our DFT code", "energy_above_hull_meV_per_atom": 0, "magnetic_order": "none"}, "notes_on_the_results": {"notes": ["Charges from +1 to −1 were calculated, in a supercell of 96 atoms whose images lie 11.1 Å apart. There, at one mean-value k-point, away from Γ, VASP relaxed eleven defect structures with PBEsol, and then, with r²SCAN, the best at each charge that the defect held. A relaxation stops, often at its first step in the second functional, once it is predicted to gain under 4 meV more in the first or 8 meV in the second, and that gain is counted. One that runs out of steps may have up to 50 meV left. The size correction (after Kumagai and Oba) uses a static permittivity of 28 to 127 by axis. Of three sites it is on the one that is lowest at a charge of −1, by 0.16 and 0.39 eV in PBEsol. Its other charges were started only there, and on another site its levels may differ. Of the four sites that O has, only three were calculated.", "VASP then ran HSE06 on four of the defect's structures and on the perfect cell, with the atoms held. Those are the states that were stable in r²SCAN or might become so, and the hybrid hasn't tested any other charge. The valence-band top is the perfect cell's highest level, moved by r²SCAN's step from its k-point to the true top, and the gap of 3.7 eV is HSE06's by our DFT code. These values leave out spin–orbit coupling, which narrows the ground state's gap by 0.02 eV.", "The study in r²SCAN has these doubts. At a charge of +1, but for the move of the valence-band top to HSE06's, holes are bound hardly more deeply than in the perfect crystal, if at all, and may lie on the host. So that charge isn't counted. Whether a charge more positive than −1 is stable isn't known, since that turns on an energy that this method can't give. The hybrid ran only on its structures, so a level beside a charge of +1 isn't settled here either.", "As the Fermi level rises through the gap, the defect's charge seems to go from +1 to 0, then −1. (+1/0) isn't settled, and came out 0.76 eV above the valence-band top and 2.97 eV below the conduction-band bottom. (0/−1) lies 0.78 eV above the valence-band top and 2.95 eV below the conduction-band bottom.", "Counting from the valence-band top, the study from r²SCAN's energies, in the same gap, has (+1/−1) at 0.79 eV. Not all of that study's levels are settled.", "At a charge of −1, it has 1 Nb at 2.02 Å and 2 Sb at 2.03 Å, where O had 2 Sb at 2.02 to 2.08 Å and 1 Nb at 2.16 Å. At a charge of 0, with one unpaired electron and 71% of the atoms' spin on one N, it has 2 Sb at 2.07 Å and 1 Nb at 2.17 Å, where O had 2 Sb at 2.02 to 2.08 Å and 1 Nb at 2.16 Å. At a charge of +1, it has 2 Sb at 1.99 to 2.04 Å and 1 Nb at 2.07 Å, where O had 2 Sb at 2.02 to 2.08 Å and 1 Nb at 2.16 Å."], "on_the_method": {"known_error": "Only two deep acceptors' levels were checked, which were 0.06 and 0.13 eV deeper than measured."}}, "run_times": {"this_property": ["Our DFT code, r²SCAN single point (24 atoms, 24 k-points): 15 s on 4 vCPUs (AMD EPYC).", "Our DFT code, HSE06 single point (24 atoms, 24 k-points): 84 s on 16 vCPUs (AMD EPYC).", "Our DFT code, HSE06 single point with band energies (24 atoms, 24 k-points, bands at 1 k-point): 95 s on 16 vCPUs (AMD EPYC).", "Our DFT code, r²SCAN single point with band energies (24 atoms, 64 k-points, bands at 4 k-points): 27 s on 4 vCPUs (AMD EPYC).", "Our DFT code, r²SCAN DFPT Γ-point phonons, permittivity and Born charges with their ground state (24 atoms, 24 k-points, further k-points of its own for the field's response): 3.2 min on 16 vCPUs (Intel Xeon).", "Our DFT code, r²SCAN DFPT Γ-point phonons with their ground state (24 atoms, 120 k-points): 7.3 min on 16 vCPUs (Intel Xeon).", "pydefect, finite-size charge corrections, 18 runs: 2 to 4 s each on 4 vCPUs (AMD EPYC), summing to 52 s.", "Its runs, timed or not, include those on the perfect crystal, and the semilocal search for the defect's structures."]}}